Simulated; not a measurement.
{"material": "amorphous SiO₂/largely crystalline HfO₂ with an oxide layer of 75% P and 25% Pr", "family": "dipole layers between amorphous silica and largely crystalline hafnia", "design": {"dopant": "P", "codopant": "Pr", "share": 25}, "added_cations_1e14_per_cm2": {"P": 5.44, "Pr": 1.81}, "method": "Learned potentials made this structure. NEP89 quenched the two films, and PET-MAD relaxed them, and then, with every mass set to 25 u, melted the middle of the stack at 5000 K, held it at 3200 K for 4.5 ps, cooled it to 1400 K in 9 ps and then to 100 K, and relaxed it. r²SCAN in our DFT code at 500 eV (PAW, Γ point, dipole correction) then relaxed it for up to 12 steps, towards 0.12 eV/Å. Atoms tagged 0 stayed where the potentials put them, and those tagged 2 moved as one body. The undoped stacks' and crystalline oxides' values were calculated beforehand in our DFT code, with the same PAW files. A threshold shift is the vacuum step of a blank, which is the same stack with a layer of HfO₂, less this stack's. The learned potential is poor for open 4f shells, so it melted La in place of Pr, and only the DFT relaxation tells the two apart. There Pr is trivalent, with its 4f electrons held in the core, so their levels are left out of the gap. In trials with P alone, no chain of bonds joined the silica to the hafnia in 3 of 16 cells. The shift of such a cell is that of two separate faces with the oxide between them, and not of a bonded gate stack.", "check_against_measurements": "This method missed its check: for six elements, differences between mean shifts were 0.32 V off, where 0.25 was allowed and predicting no change gives 0.44. That supports a large change's direction, and not its size. The other quantities are unchecked. No measured shift was compared for P. No measured shift was compared for Pr.", "limits": "There is no silicon channel, gate metal or fixed charge, and the layer was put at the interface by hand. The potentials have no explicit long-range electrostatics. PET-MAD's energies favour large dipoles more than r²SCAN's do, so it probably exaggerates differences between layers. The slab's free faces can set its gap. The melt's height is fixed by an assumed volume for each oxide, which the added thickness mostly repeats.", "note": "This is one small glass. Its step scatters from glass to glass by 0.6 to 1.2 V, depending on the layer, so only the mean of many is a prediction. A state's shares are as our DFT code divides it among the atoms, and another division would give other shares.", "caution": "Some of these results are doubtful; see the notes after them.", "zero_of_the_shifts": "The blank only adds HfO₂ to HfO₂, which should shift nothing, yet its vacuum step lies 0.26 ± 0.05 V from that of the stack with no layer, for an unknown cause. So the zero of these shifts is unsure by about that much, and those from the blank were mostly more negative than the measured ones.", "threshold_shift_of_all_cells_V": {"mean": -0.481, "standard_error": 0.098, "cells": 127, "mean_from_the_stack_with_no_layer": -0.208}, "r2SCAN": {"vacuum_step_hafnia_less_silica_eV": 1.032, "slab_gap_eV": 2.727, "highest_filled_state_shares": {"Si": 0.0, "O": 0.96, "Hf": 0.04, "Pr": 0.0, "P": 0.0}, "lowest_empty_state_shares": {"Si": 0.28, "O": 0.69, "Hf": 0.01, "Pr": 0.02, "P": 0.01}, "threshold_shift_V": -3.434, "largest_force_left_eV_per_angstrom": 0.062, "dopants": {"P": {"effective_coordination_number": 3.94, "oxygen_bond_angstrom": 1.541, "share_of_its_oxygens_on_Si": 0.21, "share_of_its_oxygens_on_Hf": 0.62}, "Pr": {"effective_coordination_number": 5.49, "oxygen_bond_angstrom": 2.434, "share_of_its_oxygens_on_Si": 0.17, "share_of_its_oxygens_on_Hf": 0.5}}, "Si_O_Si_bridges": 44, "oxygens_on_one_Si": 8, "O_O_bonds": 0}, "structure_from_the_learned_potentials": {"cell_angstrom": [10.5, 10.5, 30.0], "elements": "Si O O O O O Si Si Si O O Si O O O O Si O Si O O Si Si O O O Si O O Si O O Si Si O Si O Si O O Si Si Si O O O O O Si O O O O O O O O O Si O O O Si O Si O Si O O O Si O Hf Hf Hf O O O O O O O O O O O O Hf Hf Hf O O Hf Hf Hf O Hf Hf O Hf Hf O O O O O Hf O O O Hf Hf O Hf O O O Hf O Hf O O O O O O O O Hf O O O O O O Hf Hf Hf O Hf O O O O Pr O O P O O O O P Pr P P O O O O O P O O O O O O O P", "tags": "11100010111010010101100000010100011110001100100101010010101101101001010122221122211221111112112221212121112211112111221221111222221221212221112211111111111111111111111111", "positions_angstrom": [[9.649, 6.262, 10.966], [9.05, 5.398, 9.748], [6.116, 8.192, 11.545], [1.648, 9.165, 5.535], [3.771, 7.743, 5.158], [7.476, 1.032, 5.798], [3.012, 9.552, 13.126], [8.667, 5.42, 8.212], [8.489, 4.231, 13.002], [3.588, 8.271, 12.338], [8.686, 2.718, 12.349], [5.131, 8.196, 5.944], [0.193, 1.161, 13.075], [7.151, 5.95, 8.092], [3.136, 3.356, 7.101], [5.51, 3.386, 11.194], [9.757, 3.975, 6.189], [8.631, 5.684, 12.119], [4.71, 3.02, 7.073], [2.494, 0.298, 12.174], [1.922, 4.301, 9.297], [0.182, 9.459, 6.152], [2.316, 7.725, 5.854], [6.136, 0.165, 7.821], [9.752, 8.157, 5.814], [8.655, 4.036, 7.378], [6.038, 0.501, 6.261], [10.35, 0.084, 10.042], [9.465, 2.635, 5.384], [1.506, 4.241, 10.839], [4.958, 1.707, 6.135], [1.26, 6.576, 5.435], [10.224, 6.617, 5.999], [4.68, 7.514, 11.342], [7.057, 9.146, 17.299], [5.796, 2.335, 10.001], [2.023, 4.848, 14.247], [5.891, 5.716, 7.103], [1.317, 1.88, 8.402], [0.708, 3.971, 6.906], [6.753, 0.368, 9.288], [5.49, 4.498, 12.379], [0.189, 0.71, 8.561], [9.818, 6.382, 7.571], [8.736, 10.299, 12.008], [0.458, 9.828, 7.727], [9.933, 0.17, 5.436], [7.341, 1.914, 9.574], [9.016, 1.282, 6.152], [1.654, 9.104, 13.952], [6.062, 6.858, 5.929], [1.151, 2.676, 11.206], [9.345, 1.273, 7.773], [4.539, 5.926, 7.994], [3.883, 7.524, 9.898], [2.402, 7.455, 7.464], [9.407, 7.933, 10.774], [9.585, 5.311, 5.261], [1.557, 1.612, 12.396], [5.448, 0.724, 10.287], [4.741, 8.423, 7.515], [2.769, 4.484, 11.859], [9.074, 1.202, 12.916], [5.104, 2.772, 8.617], [9.143, 9.598, 10.573], [5.697, 9.625, 5.438], [1.774, 3.389, 7.972], [0.585, 5.524, 11.174], [5.662, 4.224, 6.503], [9.567, 4.455, 14.15], [3.788, 7.325, 8.271], [7.846, 9.72, 9.612], [4.358, 4.571, 24.403], [7.858, 9.823, 24.421], [6.108, 1.906, 23.306], [7.858, 0.791, 23.028], [2.628, 7.418, 21.19], [4.335, 1.338, 18.993], [6.109, 8.529, 24.79], [4.359, 3.318, 22.818], [7.862, 8.572, 22.835], [7.13, 2.408, 18.765], [2.907, 9.98, 17.844], [6.106, 5.718, 24.835], [6.104, 0.472, 24.842], [6.788, 6.014, 17.515], [6.128, 2.062, 21.164], [4.357, 8.266, 20.724], [4.359, 2.948, 20.582], [9.76, 6.022, 19.461], [9.425, 9.276, 17.395], [4.358, 0.79, 23.021], [8.773, 2.93, 17.356], [7.735, 3.347, 20.582], [4.357, 9.825, 24.418], [0.857, 0.792, 23.021], [0.858, 4.572, 24.408], [8.261, 10.021, 15.753], [4.36, 8.57, 22.834], [0.364, 5.162, 15.589], [7.856, 4.57, 24.406], [9.114, 3.954, 18.938], [2.608, 0.475, 24.839], [0.772, 7.5, 18.877], [9.416, 2.213, 21.133], [1.847, 5.36, 16.953], [2.609, 7.16, 23.315], [9.604, 3.279, 24.781], [0.869, 2.06, 18.746], [8.024, 1.091, 16.901], [6.324, 6.171, 19.546], [0.89, 8.398, 20.672], [9.611, 8.531, 24.791], [6.412, 0.627, 18.235], [9.717, 9.073, 14.666], [7.525, 6.487, 15.127], [7.858, 6.046, 23.023], [9.607, 1.909, 23.31], [3.02, 9.949, 20.335], [9.609, 7.162, 23.316], [2.61, 5.719, 24.836], [0.226, 10.176, 20.359], [0.098, 3.46, 16.589], [9.925, 7.144, 21.132], [0.864, 4.916, 19.745], [2.609, 3.279, 24.773], [0.853, 3.318, 22.824], [9.609, 0.474, 24.842], [2.608, 1.908, 23.304], [7.857, 3.319, 22.821], [8.028, 5.41, 20.419], [9.608, 5.719, 24.836], [0.859, 6.043, 23.022], [5.318, 0.297, 16.34], [0.858, 8.569, 22.834], [1.646, 3.86, 18.36], [0.858, 9.826, 24.417], [6.108, 7.161, 23.314], [6.107, 3.277, 24.775], [0.697, 1.521, 20.583], [6.062, 7.357, 21.154], [10.414, 7.37, 13.109], [4.359, 6.044, 23.017], [2.608, 8.531, 24.788], [2.704, 7.484, 17.475], [9.27, 5.938, 16.848], [2.603, 2.058, 21.186], [0.422, 8.174, 14.267], [5.024, 5.949, 11.847], [2.472, 2.531, 13.433], [7.683, 4.146, 16.192], [4.442, 7.023, 19.105], [5.07, 9.638, 15.37], [7.664, 7.796, 13.148], [8.25, 9.0, 18.346], [2.871, 4.027, 13.348], [8.244, 7.636, 19.005], [8.371, 0.942, 14.303], [4.143, 10.16, 14.161], [6.491, 9.333, 14.702], [6.869, 4.411, 13.207], [3.716, 10.409, 19.027], [5.755, 4.441, 20.272], [5.099, 9.629, 19.181], [0.871, 7.301, 15.441], [7.885, 10.148, 19.308], [4.419, 8.392, 15.894], [3.439, 3.82, 19.052], [4.392, 4.096, 13.582], [7.771, 5.692, 16.403]]}, "structure_after_r2SCAN": {"cell_angstrom": [10.5, 10.5, 30.0], "elements": "Si O O O O O Si Si Si O O Si O O O O Si O Si O O Si Si O O O Si O O Si O O Si Si O Si O Si O O Si Si Si O O O O O Si O O O O O O O O O Si O O O Si O Si O Si O O O Si O Hf Hf Hf O O O O O O O O O O O O Hf Hf Hf O O Hf Hf Hf O Hf Hf O Hf Hf O O O O O Hf O O O Hf Hf O Hf O O O Hf O Hf O O O O O O O O Hf O O O O O O Hf Hf Hf O Hf O O O O Pr O O P O O O O P Pr P P O O O O O P O O O O O O O P", "tags": "11100010111010010101100000010100011110001100100101010010101101101001010122221122211221111112112221212121112211112111221221111222221221212221112211111111111111111111111111", "positions_angstrom": [[9.53, 6.332, 10.985], [9.018, 5.423, 9.746], [5.99, 8.24, 11.593], [1.648, 9.165, 5.535], [3.771, 7.743, 5.158], [7.476, 1.032, 5.798], [2.786, 9.65, 13.024], [8.667, 5.42, 8.212], [8.339, 4.31, 12.959], [3.399, 8.368, 12.255], [8.56, 2.831, 12.236], [5.131, 8.196, 5.944], [0.014, 1.286, 13.094], [7.151, 5.95, 8.092], [3.136, 3.356, 7.101], [5.362, 3.415, 11.183], [9.757, 3.975, 6.189], [8.447, 5.77, 12.07], [4.71, 3.02, 7.073], [2.309, 0.435, 12.096], [1.849, 4.331, 9.29], [0.182, 9.459, 6.152], [2.316, 7.725, 5.854], [6.136, 0.165, 7.821], [9.752, 8.157, 5.814], [8.655, 4.036, 7.378], [6.038, 0.501, 6.261], [10.318, 0.094, 10.026], [9.465, 2.635, 5.384], [1.381, 4.326, 10.832], [4.958, 1.707, 6.135], [1.26, 6.576, 5.435], [10.224, 6.617, 5.999], [4.563, 7.575, 11.366], [6.728, 9.39, 17.245], [5.738, 2.349, 10.036], [1.895, 5.004, 14.254], [5.891, 5.716, 7.103], [1.317, 1.88, 8.402], [0.708, 3.971, 6.906], [6.712, 0.389, 9.308], [5.331, 4.541, 12.379], [0.189, 0.71, 8.561], [9.818, 6.382, 7.571], [8.639, 10.414, 11.949], [0.458, 9.828, 7.727], [9.933, 0.17, 5.436], [7.292, 1.932, 9.622], [9.016, 1.282, 6.152], [1.344, 9.219, 13.715], [6.062, 6.858, 5.929], [0.978, 2.779, 11.194], [9.345, 1.273, 7.773], [4.539, 5.926, 7.994], [3.836, 7.545, 9.878], [2.402, 7.455, 7.464], [9.367, 7.997, 10.787], [9.585, 5.311, 5.261], [1.373, 1.731, 12.403], [5.388, 0.735, 10.275], [4.741, 8.423, 7.515], [2.632, 4.557, 11.858], [8.904, 1.327, 12.852], [5.104, 2.772, 8.617], [9.086, 9.646, 10.581], [5.697, 9.625, 5.438], [1.774, 3.389, 7.972], [0.487, 5.629, 11.186], [5.662, 4.224, 6.503], [9.424, 4.549, 14.08], [3.788, 7.325, 8.271], [7.809, 9.738, 9.585], [3.923, 4.947, 24.378], [7.423, 10.199, 24.397], [5.672, 2.282, 23.282], [7.423, 1.167, 23.004], [2.222, 7.793, 21.154], [4.066, 1.642, 18.911], [5.674, 8.905, 24.766], [3.924, 3.694, 22.794], [7.426, 8.948, 22.811], [6.978, 2.56, 18.835], [2.615, 10.288, 17.791], [5.67, 6.094, 24.811], [5.669, 0.848, 24.818], [6.554, 6.134, 17.497], [5.697, 2.421, 21.143], [3.974, 8.593, 20.705], [3.953, 3.274, 20.564], [9.392, 6.345, 19.479], [9.098, 9.525, 17.313], [3.923, 1.166, 22.996], [8.733, 3.024, 17.581], [7.315, 3.71, 20.595], [3.922, 10.201, 24.394], [0.422, 1.168, 22.997], [0.422, 4.948, 24.384], [7.933, 10.285, 15.699], [3.925, 8.946, 22.81], [0.116, 5.424, 15.544], [7.421, 4.946, 24.382], [8.683, 4.41, 18.89], [2.172, 0.851, 24.814], [0.393, 7.839, 18.88], [8.992, 2.578, 21.118], [1.559, 5.663, 16.942], [2.174, 7.537, 23.291], [9.169, 3.655, 24.757], [0.082, 2.46, 18.685], [7.704, 1.356, 16.811], [5.967, 6.484, 19.501], [0.481, 8.749, 20.668], [9.176, 8.907, 24.767], [6.126, 0.902, 18.182], [9.433, 9.27, 14.6], [7.169, 6.468, 15.073], [7.423, 6.422, 22.998], [9.172, 2.285, 23.286], [2.716, 10.313, 20.273], [9.174, 7.538, 23.292], [2.174, 6.095, 24.812], [-0.119, 10.556, 20.314], [-0.102, 3.76, 16.543], [9.506, 7.511, 21.11], [0.523, 5.235, 19.689], [2.174, 3.655, 24.749], [0.418, 3.695, 22.8], [9.174, 0.85, 24.818], [2.173, 2.284, 23.28], [7.422, 3.695, 22.797], [7.621, 5.761, 20.458], [9.172, 6.095, 24.812], [0.424, 6.42, 22.998], [5.051, 0.499, 16.213], [0.423, 8.945, 22.81], [1.267, 4.173, 18.302], [0.423, 10.202, 24.393], [5.673, 7.537, 23.29], [5.671, 3.653, 24.751], [0.255, 1.894, 20.582], [5.654, 7.659, 21.118], [10.09, 7.369, 13.282], [3.924, 6.42, 22.993], [2.173, 8.907, 24.764], [2.35, 7.798, 17.504], [9.021, 6.227, 16.703], [2.163, 2.409, 21.113], [0.153, 8.362, 14.279], [4.863, 5.997, 11.855], [2.258, 2.655, 13.454], [7.602, 4.226, 16.272], [4.068, 7.343, 19.071], [4.796, 9.786, 15.319], [7.506, 7.821, 13.276], [7.924, 9.245, 18.269], [2.705, 4.138, 13.368], [7.897, 7.878, 18.908], [8.086, 1.099, 14.176], [3.876, 10.263, 14.079], [6.217, 9.436, 14.661], [6.721, 4.442, 13.165], [3.432, 10.723, 18.968], [5.358, 4.739, 20.14], [4.798, 9.923, 19.131], [0.702, 7.626, 15.489], [7.586, 10.382, 19.242], [4.103, 8.587, 15.889], [3.048, 4.01, 18.951], [4.235, 4.144, 13.58], [7.536, 5.758, 16.395]]}, "notes_on_the_results": {"known_limit": "Where our DFT code holds a lanthanide's 4f shell in the core, it uses pslibrary's PAW files with an added f projector. That projector was set by agreement with VASP, so a repeat in VASP isn't wholly independent. "}, "run_times": ["melt and quench of 2 cells with the learned potential PET-MAD, 64 runs (170 atoms): 2,153 to 7,219 s each on 4 vCPUs (AMD EPYC, Intel Xeon).", "r²SCAN relaxation in our DFT code, 128 runs (170 atoms): 154 to 1,458 s each on 16 vCPUs (AMD EPYC, Intel Xeon).", "HSE06 single point in our DFT code, 4 runs (170 atoms): 589 to 889 s each on 16 vCPUs (AMD EPYC, Intel Xeon)."]}